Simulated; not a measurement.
{"guest": "O", "face": "Ru(0001)", "about": "O in place of Ru, from the face inwards. That bears on whether it gathers at the face of a growing film of Ru, or is buried in it. The face was cut from the crystal with a = 2.71, c = 4.28 Å.", "method": "Plane-wave PAW DFT in VASP 6.6.1, with its usual datasets at 450 eV. rev-vdW-DF2 made the structures, from the proposals of the learned potential PET-MAD. RPBE, BEEF-vdW and r²SCAN+rVV10 are single points on those, with all lengths scaled to each one's own lattice. The face is an ideal one, in a small cell with no other defect, and energies are electronic unless they say otherwise. The slab is Ru54, 10.6 Å thick with its lowest 18 atoms held, in a cell of 0.57 nm² by 24.2 Å. Its k-mesh is 3×3 for structures and 4×4 shifted for energies, which are extrapolated from a Gaussian smearing of 0.2 eV, and have a dipole correction. The slab's runs have no spin, and each state was tested for a magnet from one start in rev-vdW-DF2. Against rev-vdW-DF2's, lengths are +0.9% in RPBE, +0.8% in BEEF-vdW, -0.3% in r²SCAN+rVV10. The guest is counted from H2O less H2, in the gas, and the atom that it replaces from solid Ru.", "search": "One Ru atom was replaced in each of 3 of its planes. At each site, PET-MAD relaxed 32 starts up to 1.5 Å off the site, and DFT the lowest one or two that stayed within 2.4 Å of it and left the other atoms on theirs. Any structure in which whole planes of the film had slid was set aside, even if lower, since these values are for the unfaulted film. The guest may be lower between the atoms, on top of the face, or where a neighbour has filled the site, none of which is sought here, and nor is any barrier.", "known_errors": ["Our check against measurements, mostly quoted ones, had only lone atoms in pure metals, with no halogen and only two on a lattice site. It added the interstitials' zero-point energies. For the deepest H's energy against the enthalpy of solution in the bulk, in 14 cases (H), rev-vdW-DF2 was off by a mean 0.11 eV (24% of their mean size), and by 21% in the changes between them, which met our mark. The first figure is 42% in RPBE, 52% in BEEF-vdW and 23% in r²SCAN+rVV10. For the face's state against the deepest, beside the enthalpy of segregation, in 15 cases (C, S, Si and H), rev-vdW-DF2 was off by a mean 0.29 eV (23% of their mean size), and by 56% in the changes between them, which missed our mark. The first figure is 25% in RPBE, 25% in BEEF-vdW and 30% in r²SCAN+rVV10. Those on a lattice site were off by 0.70 eV (50%) and 0.75 eV (79%), against measurements that we had marked beforehand as weak.", "In random samples, the differences between a case's states and tops moved by a mean 0.01 eV (1% of their mean size) and at most 0.10 eV, in 174 cases, with two more k-points each way in rev-vdW-DF2. Lone atoms' formation energies then moved by a mean 0.01 eV (1% of their mean size) and at most 0.14 eV, in 171 cases. The Bader charges' grid wasn't tested.", "Our DFT code, a second code with its own datasets, differed on the energies between states and tops by a mean 0.02 eV (1% of their mean size) and at most 0.14 eV, in 122 cases, and in r²SCAN+rVV10 by a mean 0.02 eV (1% of their mean size) and at most 0.15 eV, in 122 cases. It didn't repeat the formation energies.", "On lattice sites, a larger slab moved those differences in rev-vdW-DF2 by a mean 0.11 eV (13% of their mean size) and at most 0.53 eV, in 18 cases, and the formation energies by a mean 0.09 eV (5% of their mean size) and at most 0.59 eV, in 20 cases.", "Between the atoms, a larger slab moved those differences in rev-vdW-DF2 by a mean 0.08 eV (4% of their mean size) and at most 0.37 eV, in 9 cases, and the formation energies by a mean 0.05 eV (4% of their mean size) and at most 0.20 eV, in 9 cases.", "With three times the starts, on the same potential, 1 of 119 states and 1 of 15 tops were new or over 0.05 eV lower."], "sites": [{"site_under_the_outermost_atoms_Å": 0.0, "the_guest_lies": "beside or over the vacancy, rather than in it", "formation_energy_eV": {"rev-vdW-DF2": 0.97, "RPBE": 1.17, "BEEF-vdW": 0.98, "r²SCAN+rVV10": 1.02, "range": "0.20 eV, 19% of their mean size", "signs": "agree"}, "energy_over_that_at_4.2_Å_eV": {"rev-vdW-DF2": -2.81, "RPBE": -2.89, "BEEF-vdW": -2.88, "r²SCAN+rVV10": -2.83, "range": "0.08 eV, 3% of their mean size", "signs": "agree"}, "in_rev-vdW-DF2": {"move_off_the_site_Å": 2.12, "height_over_the_clean_face's_outermost_atoms_Å": 1.15, "nearest_neighbours_Å": {"Ru": [1.9, 1.9]}, "bader_charge_e": -0.79, "largest_move_of_a_film_atom_Å": 0.1, "it_and_its_neighbours_Å": "O 0.00 0.00 1.15; Ru 1.26 -0.91 0.05; Ru -0.16 1.54 0.05"}}, {"site_under_the_outermost_atoms_Å": 2.1, "the_guest_lies": "beside or over the vacancy, rather than in it", "formation_energy_eV": {"rev-vdW-DF2": 3.62, "RPBE": 3.95, "BEEF-vdW": 3.7, "r²SCAN+rVV10": 3.71, "range": "0.33 eV, 9% of their mean size", "signs": "agree"}, "energy_over_that_at_4.2_Å_eV": {"rev-vdW-DF2": -0.16, "RPBE": -0.11, "BEEF-vdW": -0.16, "r²SCAN+rVV10": -0.14, "range": "0.05 eV, 35% of their mean size", "signs": "agree"}, "in_rev-vdW-DF2": {"move_off_the_site_Å": 0.98, "height_over_the_clean_face's_outermost_atoms_Å": -3.04, "nearest_neighbours_Å": {"Ru": [1.98, 1.98, 1.98]}, "bader_charge_e": -0.82, "largest_move_of_a_film_atom_Å": 0.08, "it_and_its_neighbours_Å": "O 0.00 0.00 -3.04; Ru 0.00 1.61 -4.18; Ru 1.40 -0.81 -4.18; Ru -1.40 -0.81 -4.18"}}, {"site_under_the_outermost_atoms_Å": 4.2, "the_guest_lies": "beside or over the vacancy, rather than in it", "formation_energy_eV": {"rev-vdW-DF2": 3.78, "RPBE": 4.06, "BEEF-vdW": 3.85, "r²SCAN+rVV10": 3.85, "range": "0.28 eV, 7% of their mean size", "signs": "agree"}, "in_rev-vdW-DF2": {"move_off_the_site_Å": 0.99, "height_over_the_clean_face's_outermost_atoms_Å": -5.18, "nearest_neighbours_Å": {"Ru": [2.0, 2.0, 2.0]}, "bader_charge_e": -0.84, "largest_move_of_a_film_atom_Å": 0.06, "it_and_its_neighbours_Å": "O 0.00 0.00 -5.18; Ru 0.00 -1.62 -6.35; Ru -1.40 0.81 -6.35; Ru 1.40 0.81 -6.35"}}], "run_times": ["rev-vdW-DF2 single points on a crystal at several volumes in VASP (2 atoms): 370 s on 16 vCPUs (AMD EPYC).", "RPBE single points on a crystal at several volumes in VASP (2 atoms): 45 s on 16 vCPUs (AMD EPYC).", "BEEF-vdW single points on a crystal at several volumes in VASP (2 atoms): 384 s on 16 vCPUs (AMD EPYC).", "r²SCAN+rVV10 single points on a crystal at several volumes in VASP (2 atoms): 132 s on 16 vCPUs (AMD EPYC).", "a search with the learned potential PET-MAD, 4 runs (54 atoms): 44 to 83 s each on 16 vCPUs (AMD EPYC).", "rev-vdW-DF2 relaxation of a slab in VASP, with the learned potential PET-MAD choosing the steps, 8 runs (54 atoms): 821 to 1,264 s each on 16 vCPUs (AMD EPYC).", "rev-vdW-DF2 single point on a slab in VASP, with Bader's charges by critic2, 5 runs (54 atoms): 487 to 850 s each on 16 vCPUs (AMD EPYC, Intel Xeon).", "RPBE, BEEF-vdW and r²SCAN+rVV10 single points on a slab in VASP, 4 runs (54 atoms): 3,623 to 4,665 s each on 16 vCPUs (AMD EPYC, Intel Xeon).", "rev-vdW-DF2 test for spin in VASP, 4 runs (54 atoms): 1,858 to 2,623 s each on 16 vCPUs (AMD EPYC, Intel Xeon).", "rev-vdW-DF2 relaxation of a molecule, and its single points in four functionals, in VASP, 2 runs (2 to 3 atoms): 132 to 209 s each on 16 vCPUs (AMD EPYC)."]}